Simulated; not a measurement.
{"formula": "YP", "space_group": "Fm-3m", "property": "shifts of the vibrations at Γ with pressure", "method": {"name": "harmonic modes at Γ, from force constants by perturbation theory in r²SCAN, in cells with 2% less and more volume, with the shape and atoms relaxed", "program": "The DFT code, with our own scripts for the modes and their slopes", "known_error": "In our only test on a metal, Sb, the slope was nearly twice the measured one, while in 14 insulators without moments, half of 62 measured slopes, all under 10 cm⁻¹ per GPa, were met within 0.4."}, "notes": ["A Grüneisen parameter is −d ln ν/d ln V, and a slope is that times the frequency over the bulk modulus, both at zero pressure and 0 K.", "In our tests on 20 non-magnetic metals in r²SCAN, 1.5 times the k-points along each axis changed the highest line's Grüneisen parameter by 3% or less in 18, and by 10 and 14% in the other two.", "In our tests, two codes' Grüneisen parameters differed by up to 0.15 for lines above 170 cm⁻¹, and mostly by up to 0.4 for those from 90 to 150, and none under 90 was compared.", "The k-points can move a metal's low modes far: in our tests a denser mesh raised one by half in one metal, and made a large imaginary one real in another."], "caution": "Some of these results are doubtful; see the notes after them.", "values": {"highest_mode_slope_cm-1_per_GPa": 5.8, "highest_mode_gruneisen_parameter": 2.21, "least_gruneisen_parameter_of_modes_from_50_cm-1": 2.21, "modes": [{"frequency_cm-1": 236, "symmetry": "T1u", "allowed_in": "infrared", "gruneisen_parameter": 2.21, "slope_cm-1_per_GPa": 5.8, "kinetic_energy_and_motion": "P 74%, Y 26%"}], "bulk_modulus_GPa": 90}, "structure": {"cell": {"a": 5.683}, "sites": [["Y", "4a", 0, 0, 0], ["P", "4b", 0.5, 0.5, 0.5]], "relaxed_in": "r²SCAN", "starting_structure": "a measured one from the Crystallography Open Database"}, "ground_state": {"method": "r²SCAN", "program": "dft", "energy_above_hull_meV_per_atom": 0, "magnetic_order": "none"}, "notes_on_the_results": {"notes": ["If it's really a metal, free electrons largely hide the infrared lines.", "A separate calculation of its harmonic spectrum, by frozen waves, found no imaginary mode at its own wavevectors."]}, "run_times": {"this_property": ["r²SCAN relaxation in a fixed cell, 3 runs (2 atoms, 17×17×17 k-mesh, 1 step): 7 to 8 s each on 4 vCPUs (AMD EPYC), summing to 22 s.", "r²SCAN DFPT Γ-point phonons with their ground state, 3 runs (2 atoms, 16×16×16 k-mesh): 17 to 21 s each on 16 vCPUs (AMD EPYC), summing to 59 s.", "Together these used 17 vCPU-minutes."]}}